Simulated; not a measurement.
{"formula": "SrCdMn2F8", "space_group": "Cmmm", "property": "magnetic ground state among collinear orders", "method": {"name": "r²SCAN+U (U = 1.7 eV on Mn)", "program": "dft", "known_error": "On oxides and halides with a U in our tests, it told rightly whether a magnet has a net moment or is an antiferromagnet in 158 of 184, missed measured ordered moments by 0.3 μB on average, and gave an order to 10 of 11 that really have none. Its competing phases and elements may have used any of our builds. Put on one zero, their energies agreed within 0.13 meV per atom in nine of ten, but about one magnetic run in fifty ended in another state."}, "notes": ["The moments are spins alone, and a site's is that within a sphere whose radius is about 0.4 of its atom's shortest bond.", "A label such as F2 counts that element's sites, in the structure's order.", "In our tests on five chlorides and bromides, the gap in r²SCAN with a U was up to 1.5 eV too narrow. We have tested no fluoride, whose gap may be several eV too narrow."], "caution": "Some of these results are doubtful; see the notes after them.", "structure": {"cell": {"a": 7.18, "b": 7.278, "c": 6.954}, "sites": [["Sr", "2a", 0, 0, 0], ["Cd", "2d", 0, 0, 0.5], ["Mn", "4l", 0, 0.5, 0.257], ["F", "4i", 0, 0.3263, 0], ["F", "4j", 0, 0.3113, 0.5], ["F", "8o", 0.2107, 0, 0.2657]], "relaxed_in": "r²SCAN+U (U = 1.7 eV on Mn)", "starting_structure": "a calculated one from the Alexandria database"}, "values": {"magnetic_order": "antiferromagnetic", "kind_of_order_is_decided_in_this_method": true, "net_moment_μB_per_formula_unit": 0.0, "site_moments_μB": {"Mn": [4.23, -4.23], "F2": [0.05, -0.05]}, "list_of_orders": [{"order": "the ground state's order (spins opposed in none of the Mn–Mn pairs at 3.38 Å, all at 3.57 Å and all at 5.11 Å)", "energy_meV_per_magnetic_atom": -2.3}, {"order": "spins opposed in none of the Mn–Mn pairs at 3.38 Å, all at 3.57 Å and half at 5.11 Å", "energy_meV_per_magnetic_atom": -2.2}, {"order": "spins opposed in none of the Mn–Mn pairs at 3.38 Å, all at 3.57 Å and none at 5.11 Å", "energy_meV_per_magnetic_atom": -1.8}, {"order": "spins opposed in all of the Mn–Mn pairs at 3.38 Å, all at 3.57 Å and none at 5.11 Å", "energy_meV_per_magnetic_atom": -1.8}, {"order": "parallel spins", "energy_meV_per_magnetic_atom": 0}]}, "ground_state": {"method": "r²SCAN+U", "program": "dft", "energy_above_hull_meV_per_atom": 65}, "notes_on_the_results": {"notes": ["By their coarse meshes of k-points, the list's energies can be several meV off.", "Spins are parallel out to 3.38 Å, and opposed in all of the Mn–Mn pairs at 3.57 Å and in all at 5.11 Å.", "This is the lowest state found from 12 collinear starts. The list's distances and energies, per Mn, are from rougher runs with fewer k-points, on the structure relaxed from parallel spins. With the full k-points, and relaxed only where that promised a gain, this state lies 2.3 meV per Mn below parallel spins. Relaxing this order promised next to no gain, so its structure is the one to which the parallel start relaxed. The list leaves out further states, from −1.7 up."]}}